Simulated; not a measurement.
{"material": "Cd on GaN(10-10)", "family": "contacts to nitride semiconductors", "design": {"semiconductor": "GaN", "face": "(10-10)", "contact": "Cd"}, "name": "Cd on GaN(10-10)", "semiconductor": "GaN", "semiconductor_face": "(10-10)", "contact": "Cd", "contact_structure": "hcp", "contact_space_group": "P6_3/mmc", "spin": "none, so any magnetic order is left out", "terminating_element": null, "segregated_element": null, "method": "Periodic cells of alternating semiconductor and contact, each with two interfaces and its own orientation of the contact, which takes the strain. The learned potential PET-MAD chose each cell's endings and arrangement. Our DFT code then relaxed all but the semiconductor's middle in r²SCAN (PAW, 480 eV). A barrier joins r²SCAN's Fermi level to the bulk's HSE06 band edges through the electrostatic potential in that middle, with spin–orbit coupling in the valence edge. It and the interface energy are means of the cell's two interfaces. The interface energy is against the bulk semiconductor and the strained contact, whose strain energy is the learned potential's, at the chemical potentials given, and against the pure element for any added atoms. A relaxation has settled once its forces are under 0.12 eV/Å and the next step promises under 0.03 eV, or once they are under 0.35 eV/Å and two steps have gained under 0.03 eV.", "check_against_measurements": {"summary": "This method failed its comparison with measurements on such contacts. Against published electron barriers of 13 contacts on GaN and AlN, it was 1.16 eV off (root mean square), though studies of n-type and p-type layers differ by more than that among themselves. Within one study, the difference between two contacts was 1.00 eV off, which is worse than the 0.42 eV of predicting none. AlGaN₂, BN, most compounds and interface energies are unchecked. That comparison came before the search was made to favour stoichiometric faces, and a rerun of most of its cases was still worse than predicting none. The calculated gaps of GaN and AlN are 3.15 and 5.61 eV, against a measured 3.43 (Liu et al., MRS Proceedings) and 6.02 (Physical Review B 82, 075208, 2010). So these values are this method's, and aren't known to be a real contact's.", "properties": {}}, "notes": ["with one cell, the barrier is that of the arrangement found, and another search could give a different one", "every interface is clean and at 0 K; the search lets the outer 3 to 4 Å of each crystal mix, which for a reactive metal can take up most or all of the contact, as that may be only 11 Å thick", "the search is short and can miss the lowest arrangement, and the barriers have no image lowering or band bending", "the k-mesh is shifted to leave out the zone's centre, so states at a band's very edge aren't sampled; a negative barrier means that the Fermi level lies in the band, and its size is rough", "VASP supplied the band edges' small steps from the k-mesh to the true extrema, and the spin–orbit shift"], "caution": "Some of these results are doubtful; see the notes after them.", "electron_barrier_eV": 1.02, "hole_barrier_eV": 2.14, "hse06_band_gap_eV": 3.15, "interface_energy_J_per_m2": 1.31, "values_are": "means over the cells", "cells_without_a_result": 0, "barrier_standard_error_eV": 0.27, "barrier_standard_error_is": "from the 0.27 eV by which such a contact's cells usually scatter", "chemical_potentials_against_the_elements_eV": {"Ga": -0.65, "N": -0.65, "Cd": 0.0}, "cells": [{"contact_face": "(10-10)", "contact_strains_percent": [3.5, -6.6], "area_angstrom2": 33.1, "formula": "Cd20Ga32N32", "electron_barrier_eV": 1.02, "hole_barrier_eV": 2.14, "interface_energy_J_per_m2": 1.31, "k_mesh": [6, 6, 1], "largest_force_eV_per_angstrom": 0.072, "relaxation_settled": true, "thickest_mixed_layer_angstrom": 0.0, "contact_atoms": 20, "contact_atoms_over_3.6_angstrom_from_the_semiconductors": 12, "structure_from_the_learned_potential": {"lattice_angstrom": [[3.188, 5.194, 0.0], [-3.188, 5.194, 0.0], [1.533, -0.011, 35.626]], "species": ["Cd", "Cd", "Cd", "Cd", "Cd", "Cd", "Ga", "Ga", "N", "N", "N", "N", "Ga", "Ga", "Ga", "Ga", "N", "N", "N", "N", "Ga", "Ga", "Ga", "N", "Ga", "N", "Ga", "N", "Ga", "N", "Ga", "N", "Ga", "N", "Ga", "N", "Ga", "N", "Ga", "N", "Ga", "N", "Ga", "N", "Ga", "N", "Ga", "N", "Ga", "N", "Ga", "N", "Ga", "N", "Ga", "Ga", "N", "N", "N", "N", "Ga", "Ga", "Ga", "Ga", "N", "N", "N", "N", "Ga", "Ga", "Cd", "Cd", "Cd", "Cd", "Cd", "Cd", "Cd", "Cd", "Cd", "Cd", "Cd", "Cd", "Cd", "Cd"], "cartesian_positions_angstrom": [[-1.584, 5.929, -15.334], [-0.0, 8.517, -14.869], [-0.009, 5.355, -12.728], [3.204, 5.351, -12.731], [-1.592, 2.603, -12.226], [1.6, 2.628, -12.23], [-1.596, 5.151, -10.071], [1.592, 5.153, -10.072], [1.594, 3.244, -10.059], [-1.594, 3.242, -10.061], [-0.002, 5.84, -9.204], [-0.001, 0.646, -9.205], [0.0, 7.795, -9.196], [0.0, 2.6, -9.195], [-0.001, 5.182, -7.335], [-0.001, 10.376, -7.335], [-0.001, 8.424, -7.348], [-0.0, 3.23, -7.348], [1.593, 5.833, -6.443], [-1.595, 5.833, -6.442], [1.594, 7.792, -6.431], [-1.594, 7.791, -6.43], [1.594, 5.194, -4.59], [1.594, 3.238, -4.598], [-1.594, 5.194, -4.59], [-1.594, 3.238, -4.598], [0.0, 2.599, -3.682], [0.0, 0.642, -3.682], [0.0, 7.792, -3.682], [0.0, 5.836, -3.682], [0.0, 0.002, -1.841], [0.0, 8.433, -1.841], [0.0, 5.196, -1.841], [0.0, 3.239, -1.841], [1.594, 2.599, -0.92], [-1.594, 5.836, -0.92], [-1.594, 2.599, -0.92], [1.594, 5.836, -0.92], [-1.594, 5.196, 0.92], [-1.594, 3.239, 0.92], [1.594, 5.196, 0.92], [1.594, 3.239, 0.92], [0.0, 7.792, 1.841], [0.0, 5.836, 1.841], [0.0, 2.599, 1.841], [0.0, 0.642, 1.841], [0.0, 5.196, 3.682], [0.0, 3.239, 3.682], [0.0, 0.002, 3.682], [0.0, 8.433, 3.682], [-1.594, 2.599, 4.591], [1.594, 5.836, 4.598], [1.595, 2.599, 4.591], [-1.595, 5.836, 4.599], [1.594, 5.201, 6.431], [-1.594, 5.201, 6.432], [1.595, 3.243, 6.442], [-1.593, 3.243, 6.442], [-0.0, 5.838, 7.348], [-0.001, 0.644, 7.348], [0.001, 2.596, 7.338], [0.001, 7.79, 7.337], [-0.001, 5.212, 9.195], [-0.001, 10.406, 9.195], [0.003, 3.257, 9.206], [0.003, 8.452, 9.205], [-1.596, 5.855, 10.061], [1.591, 5.857, 10.059], [1.597, 7.766, 10.075], [-1.591, 7.764, 10.075], [1.59, 5.234, 12.227], [-1.603, 5.212, 12.223], [-0.025, 2.77, 12.741], [-0.047, 7.966, 12.737], [-0.037, 0.718, 14.863], [1.548, 3.327, 15.344], [-1.652, 3.347, 15.324], [-0.022, 5.902, 14.842], [3.137, 4.515, 17.684], [1.524, 1.938, 17.986], [-0.066, 4.536, 17.647], [1.538, 7.11, 17.946], [-0.065, 0.743, 20.311], [1.546, 3.3, 20.781]]}, "structure_relaxed_in_r2scan": {"lattice_angstrom": [[3.188, 5.194, 0.0], [-3.188, 5.194, 0.0], [1.531, -0.003, 35.614]], "species": ["Cd", "Cd", "Cd", "Cd", "Cd", "Cd", "Ga", "Ga", "N", "N", "N", "N", "Ga", "Ga", "Ga", "Ga", "N", "N", "N", "N", "Ga", "Ga", "Ga", "N", "Ga", "N", "Ga", "N", "Ga", "N", "Ga", "N", "Ga", "N", "Ga", "N", "Ga", "N", "Ga", "N", "Ga", "N", "Ga", "N", "Ga", "N", "Ga", "N", "Ga", "N", "Ga", "N", "Ga", "N", "Ga", "Ga", "N", "N", "N", "N", "Ga", "Ga", "Ga", "Ga", "N", "N", "N", "N", "Ga", "Ga", "Cd", "Cd", "Cd", "Cd", "Cd", "Cd", "Cd", "Cd", "Cd", "Cd", "Cd", "Cd", "Cd", "Cd"], "cartesian_positions_angstrom": [[-1.583, 5.911, -15.334], [0.003, 8.495, -14.806], [0.006, 5.395, -12.697], [3.2, 5.396, -12.7], [-1.591, 2.679, -12.237], [1.6, 2.687, -12.238], [-1.596, 5.155, -10.087], [1.593, 5.155, -10.086], [1.595, 3.244, -10.054], [-1.594, 3.244, -10.054], [-0.002, 5.843, -9.206], [-0.001, 0.649, -9.206], [0.0, 7.8, -9.195], [0.0, 2.607, -9.195], [-0.001, 5.184, -7.344], [-0.0, 10.378, -7.344], [0.0, 8.429, -7.339], [-0.0, 3.235, -7.339], [1.594, 5.835, -6.442], [-1.595, 5.835, -6.441], [1.594, 7.792, -6.432], [-1.594, 7.792, -6.432], [1.594, 5.193, -4.595], [1.594, 3.239, -4.594], [-1.594, 5.193, -4.595], [-1.594, 3.239, -4.594], [0.0, 2.599, -3.682], [0.0, 0.642, -3.682], [0.0, 7.792, -3.682], [0.0, 5.836, -3.682], [0.0, 0.002, -1.841], [0.0, 8.433, -1.841], [0.0, 5.196, -1.841], [0.0, 3.239, -1.841], [1.594, 2.599, -0.92], [-1.594, 5.836, -0.92], [-1.594, 2.599, -0.92], [1.594, 5.836, -0.92], [-1.594, 5.196, 0.92], [-1.594, 3.239, 0.92], [1.594, 5.196, 0.92], [1.594, 3.239, 0.92], [0.0, 7.792, 1.841], [0.0, 5.836, 1.841], [0.0, 2.599, 1.841], [0.0, 0.642, 1.841], [0.0, 5.196, 3.682], [0.0, 3.239, 3.682], [0.0, 0.002, 3.682], [0.0, 8.433, 3.682], [-1.594, 2.597, 4.595], [1.594, 5.837, 4.594], [1.594, 2.597, 4.595], [-1.594, 5.837, 4.594], [1.593, 5.198, 6.432], [-1.595, 5.198, 6.432], [1.594, 3.241, 6.441], [-1.594, 3.24, 6.441], [-0.001, 5.835, 7.338], [-0.001, 0.641, 7.338], [0.0, 2.59, 7.344], [-0.0, 7.784, 7.344], [-0.002, 5.208, 9.195], [-0.003, 10.402, 9.195], [0.001, 3.251, 9.206], [0.001, 8.445, 9.205], [-1.597, 5.846, 10.054], [1.591, 5.846, 10.053], [1.595, 7.757, 10.086], [-1.593, 7.756, 10.086], [1.579, 5.284, 12.236], [-1.612, 5.278, 12.235], [-0.028, 2.8, 12.702], [-0.033, 7.993, 12.7], [-0.029, 0.699, 14.804], [1.557, 3.309, 15.337], [-1.636, 3.314, 15.33], [-0.025, 5.888, 14.795], [3.139, 4.532, 17.649], [1.534, 1.943, 17.981], [-0.057, 4.541, 17.635], [1.542, 7.128, 17.966], [-0.058, 0.719, 20.287], [1.537, 3.293, 20.817]]}}], "notes_on_the_results": {"known_limit": "This design's search didn't favour stoichiometric faces.", "notes": ["in cell 1 the thin contact has sheared, changed its structure or lost its order, as most atoms in its middle have left its crystal's sites, and the interface energy includes what that gained"]}, "run_times": ["structure search with the learned potential PET-MAD (84 atoms): 337 s on 16 vCPUs (AMD EPYC).", "r²SCAN relaxation in our DFT code (84 atoms): 180 s on 16 vCPUs (AMD EPYC).", "r²SCAN single point in our DFT code (84 atoms): 298 s on 16 vCPUs (AMD EPYC)."]}